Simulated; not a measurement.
{"formula": "Hg2GeO4", "space_group": "Fddd", "property": "point defect", "of": {"defect": "Yb on Hg's site"}, "method": {"name": "r²SCAN+rVV10 supercell at one k-point, searched from several starting structures in PBEsol, corrected for its size, and set against HSE06's band edges", "program": "VASP 6.6.1, with our DFT code for the band edges and the permittivity, and pydefect 0.10.1 for the correction", "known_error": "Levels of a 4f shell weren't checked against measurement, but in r²SCAN Eu's lay 1.1 and 2.9 eV nearer the valence band, in two crystals, than an empirical model of spectra puts them; formation energies were 0.5 eV off for Schottky and Frenkel pairs, nearly all in halides, and a like calculation of neutral oxygen vacancies was 0.8 eV off."}, "notes": ["Charges from +2 to −2 were calculated, in a supercell of 56 atoms whose images lie 10.2 Å apart. There, at one mean-value k-point, away from Γ, VASP relaxed 13 defect structures with PBEsol, and then, with r²SCAN+rVV10, the best at each charge that the defect held. A relaxation stops, often at its first step in the second functional, once it is predicted to gain under 4 meV more in the first or 8 meV in the second, and that gain is counted. One that runs out of steps may have up to 50 meV left. The size correction (after Kumagai and Oba) uses a static permittivity of 8.8 to 14.6 by axis.", "Each charge's spin was chosen at a k-point that splits degenerate levels, and in PBEsol unless another came close there, so a higher one may be the true one. An electron that might trap itself beside it wasn't sought. Only the nearest neighbours are listed, so longer bonds may be left out.", "The remaining notes are on the crystal's structure and ground state.", "The gap in r²SCAN+rVV10 is typically 20 to 30% too narrow, by our tests."], "caution": "Some of these results are doubtful; see the notes after them.", "values": {"stable_charges": null, "transition_levels": null, "formation_energy_with_fermi_level_at_valence_band_top_eV": null, "formation_energy_with_fermi_level_in_mid_gap_eV": null}, "structure": {"origin_choice": 2, "cell": {"a": 6.639, "b": 10.483, "c": 11.529}, "sites": [["Hg", "16f", 0.125, 0.4512, 0.125], ["Ge", "8a", 0.125, 0.125, 0.125], ["O", "32h", 0.0187, 0.268, 0.4584]], "relaxed_in": "r²SCAN+rVV10", "starting_structure": "a measured one from the Crystallography Open Database"}, "ground_state": {"method": "r²SCAN+rVV10", "program": "our DFT code", "energy_above_hull_meV_per_atom": 18, "magnetic_order": "none"}, "notes_on_the_results": {"notes": ["The band edges are HSE06's, by our DFT code, 2.3 eV apart. Aligned by the mean electrostatic potential, HSE06's valence-band top lies 0.64 eV below r²SCAN+rVV10's, and its conduction-band bottom 0.28 eV above r²SCAN+rVV10's, whose gap is 1.37 eV with the supercell's settings. These values leave out spin–orbit coupling, which hardly changes the ground state's gap. Unless it is said below, a deep level stays put while those edges move, so its depth changes by that edge's shift.", "The defect's levels aren't settled, since at a charge of +2, −1 and −2 a run didn't finish or didn't settle.", "The study goes on without counting those runs of the defect, so none of the numbers below is settled. That leaves no calculated state at a charge of −1, though one there may be stable. It may lie far lower, so any formation energy below may be far too high, and any charge beyond those that were calculated is a guess. As the Fermi level rises through the gap, the defect's charge goes from +1 to 0. (+1/0) isn't settled: at a charge of 0, a further electron may well be held like the one before it, but this method can't show by how much. It isn't known whether the defect can turn negative.", "At a charge of +1, with one unpaired electron and 91% of the atoms' spin on one Yb, it has 6 O at 2.13 to 2.33 Å, where Hg had 2 O at 2.07 Å, and lies 0.3 Å off the site.", "Formation energy, not settled: −0.04 eV with the Fermi level in mid-gap (−1.18 eV at the valence-band top and 1.06 eV or less at the conduction-band bottom), with chemical potentials, counted from the elements at 0 K, of −8.15 eV for Yb and −0.01 eV for Hg, in equilibrium with solid GeO₂ from the Materials Project, solid HgO from the Materials Project, solid Hg₆Ge₂O₇ (structure by analogy) and solid Yb₂Ge₂O₇ from the Materials Project. By these energies the crystal can't form from O₂ at 1000 K and 1 bar (−1.10 eV for O), so, of the growths that its competing phases allow, the one that needs the least of that gas is taken, whether or not it is the best. Where the energy is below zero, the defect would form until it had moved the Fermi level. These energies put the crystal 18 meV per atom above its competing phases of other formulas, which is within the functional's error, so it is taken as level with them, which narrows the chemical potentials' range or fixes them.", "At a charge of +2, 0, −1 and −2 at least one starting structure didn't settle, or rearranged the whole cell, and is left out. Where Yb has a partly filled d or f shell, its levels are less sure, since r²SCAN misplaces such a shell. At a charge of +2 a state with two unpaired electrons lay lowest in PBEsol, but had some of its charge in a band. So the one that was kept, with no unpaired electrons, may be an excited state, and that charge more stable than it seems. Spin–orbit coupling is left out, though it is strong in the f shell of Yb.", "These further numbers aren't settled. By r²SCAN+rVV10's own states, at +2, +1, 0 and −2, (+1/0) lies 0.40 eV inside the conduction band.", "The remaining notes are on the crystal's structure and ground state.", "Learned potentials relaxed some other structures of this formula and put them higher, and DFT didn't calculate them, so one may still be lower."]}, "run_times": {"this_property": ["Our DFT code, r²SCAN single point, 2 runs (14 atoms): 8 s (45 k-points) and 15 s (6×6×6 k-mesh) on 4 vCPUs (AMD EPYC).", "Our DFT code, r²SCAN single point with band energies, 3 runs (14 atoms): from 8 s (45 k-points, bands at 12 k-points) to 14 s (45 k-points, bands at 58 k-points) on 4 vCPUs (AMD EPYC), summing to 33 s.", "Our DFT code, HSE06 single point with band energies (14 atoms, 105 k-points, bands at 3 k-points): 2.0 min on 16 vCPUs (AMD EPYC).", "Our DFT code, r²SCAN DFPT Γ-point phonons, permittivity and Born charges with their ground state (14 atoms, 5×5×5 k-mesh, further k-points of its own for the field's response): 86 s on 16 vCPUs (AMD EPYC).", "pydefect, finite-size charge corrections, 12 runs: 1 to 3 s each on 4 vCPUs, summing to 23 s.", "Its runs, timed or not, include those on the perfect crystal, and any on an element, but not those behind its hull of competing phases."]}}